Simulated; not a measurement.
{"material": "amorphous SiO₂/largely crystalline HfO₂ with an oxide layer of 75% La and 25% Tl", "family": "dipole layers between amorphous silica and largely crystalline hafnia", "design": {"dopant": "Tl", "codopant": "La", "share": 75}, "added_cations_1e14_per_cm2": {"La": 5.44, "Tl": 1.81}, "method": "Learned potentials made this structure. NEP89 quenched the two films, and PET-MAD relaxed them, and then, with every mass set to 25 u, melted the middle of the stack at 5000 K, held it at 3200 K for 4.5 ps, cooled it to 1400 K in 9 ps and then to 100 K, and relaxed it. r²SCAN at 500 eV (PAW, Γ point, dipole correction) then relaxed it for up to 12 steps, towards 0.12 eV/Å. Atoms tagged 0 stayed where the potentials put them, and those tagged 2 moved as one body. The undoped stacks' and crystalline oxides' values were calculated beforehand in the DFT code, with the same PAW files. A threshold shift is the vacuum step of a blank, which is the same stack with a layer of HfO₂, less this stack's.", "check_against_measurements": "This method missed its check: for six elements, differences between mean shifts were 0.32 V off, where 0.25 was allowed and predicting no change gives 0.44. That supports a large change's direction, and not its size. The other quantities are unchecked. No measured shift was compared for Tl.", "limits": "There is no silicon channel, gate metal or fixed charge, and the layer was put at the interface by hand. The potentials have no explicit long-range electrostatics. PET-MAD's energies favour large dipoles more than r²SCAN's do, so it probably exaggerates differences between layers. The slab's free faces can set its gap. The melt's height is fixed by an assumed volume for each oxide, which the added thickness mostly repeats.", "note": "This is one small glass. Its step scatters from glass to glass by 0.6 to 1.2 V, depending on the layer, so only the mean of many is a prediction. A state's shares are as the DFT code divides it among the atoms, and another division would give other shares.", "zero_of_the_shifts": "The blank only adds HfO₂ to HfO₂, which should shift nothing, yet its vacuum step lies 0.26 ± 0.05 V from that of the stack with no layer, for an unknown cause. So the zero of these shifts is unsure by about that much, and those from the blank were mostly more negative than the measured ones.", "threshold_shift_of_all_cells_V": {"mean": -0.825, "standard_error": 0.069, "cells": 127, "mean_from_the_stack_with_no_layer": -0.556}, "r2SCAN": {"vacuum_step_hafnia_less_silica_eV": -0.544, "slab_gap_eV": 4.022, "highest_filled_state_shares": {"O": 0.69, "Si": 0.0, "Hf": 0.04, "La": 0.04, "Tl": 0.23}, "lowest_empty_state_shares": {"O": 0.3, "Si": 0.01, "Hf": 0.03, "La": 0.39, "Tl": 0.27}, "threshold_shift_V": -1.362, "largest_force_left_eV_per_angstrom": 0.183, "dopants": {"La": {"effective_coordination_number": 5.39, "oxygen_bond_angstrom": 2.426, "share_of_its_oxygens_on_Si": 0.37, "share_of_its_oxygens_on_Hf": 0.63}, "Tl": {"effective_coordination_number": 3.84, "oxygen_bond_angstrom": 2.573, "share_of_its_oxygens_on_Si": 0.62, "share_of_its_oxygens_on_Hf": 0.38}}, "Si_O_Si_bridges": 44, "oxygens_on_one_Si": 8, "O_O_bonds": 0}, "structure_from_the_learned_potentials": {"cell_angstrom": [10.5, 10.5, 29.0], "elements": "O O O O O Si O Si O O O O Si O Si O Si O Si O O O O Si O Si Si Si O Si O O O Si O Si Si O Si Si O O Si O O Si O Si O O O O O O O Si Si O O O O Si O O O O O O Si O O Si O Hf O O O O Hf Hf O O Hf O O Hf O O Hf O Hf O O O O O Hf O Hf O O O O O O O Hf O O O Hf Hf Hf O O Hf O Hf Hf O O O Hf Hf Hf O O O O O O Hf Hf Hf O O Hf O O O O O O Hf O La La Tl La O La O La O Tl O O O La O O O", "tags": "000101110101011001100000000101101110000000101101110011000101111110111101122221211211221121212222121122221221211221121212221111222112111211111212111111111111111111", "positions_angstrom": [[1.98, 3.914, 7.797], [7.871, 2.614, 7.915], [5.545, 5.747, 6.419], [5.377, 8.162, 10.386], [4.013, 0.08, 5.839], [1.99, 1.953, 11.561], [5.588, 5.676, 9.979], [0.663, 4.725, 11.649], [9.98, 6.447, 5.037], [6.659, 7.519, 14.861], [4.756, 4.007, 8.187], [6.514, 0.96, 11.676], [0.583, 4.335, 8.527], [7.14, 9.875, 9.572], [2.887, 10.415, 12.247], [0.914, 9.46, 8.777], [7.845, 2.907, 6.3], [1.179, 5.987, 12.451], [1.974, 0.094, 9.404], [8.814, 4.104, 5.779], [8.344, 1.584, 5.465], [6.611, 7.559, 8.096], [1.002, 4.284, 5.384], [5.262, 9.753, 6.455], [1.362, 9.98, 6.263], [8.335, 0.04, 5.987], [10.143, 5.045, 5.878], [8.982, 9.187, 13.091], [5.351, 8.254, 5.832], [7.349, 6.724, 13.636], [2.616, 9.754, 10.696], [2.798, 0.661, 8.091], [1.795, 3.513, 11.872], [7.709, 0.316, 10.781], [3.523, 1.381, 11.727], [9.176, 7.733, 5.676], [5.084, 4.227, 6.617], [10.095, 8.07, 6.973], [2.203, 3.553, 6.209], [0.196, 9.522, 7.328], [6.27, 3.27, 6.049], [4.989, 9.603, 8.042], [6.005, 2.483, 12.109], [9.394, 0.018, 7.242], [8.608, 1.55, 10.204], [5.837, 4.144, 9.576], [2.123, 1.965, 5.904], [5.281, 6.716, 11.174], [8.722, 9.9, 11.657], [7.378, 3.345, 12.327], [6.756, 10.362, 6.326], [8.835, 9.25, 5.058], [3.451, 9.583, 13.43], [7.415, 0.155, 19.194], [10.26, 2.956, 8.7], [2.582, 0.539, 6.492], [6.294, 7.138, 6.549], [5.315, 2.536, 13.561], [7.734, 7.048, 5.868], [6.306, 6.505, 12.417], [9.755, 4.158, 12.17], [8.57, 3.854, 13.271], [7.528, 4.023, 9.696], [8.918, 2.753, 14.403], [1.421, 1.466, 10.113], [10.331, 5.324, 7.48], [5.298, 3.165, 10.766], [0.692, 4.996, 10.014], [8.65, 2.847, 9.253], [8.102, 5.291, 13.984], [3.7, 4.014, 5.801], [6.043, 8.796, 9.038], [5.225, 2.328, 20.25], [1.813, 7.354, 22.435], [5.31, 0.671, 23.963], [0.062, 0.984, 22.136], [5.309, 3.478, 23.9], [0.16, 5.675, 17.143], [8.813, 2.104, 22.43], [5.383, 1.002, 18.739], [1.676, 2.339, 20.176], [1.81, 0.671, 23.958], [3.384, 3.54, 19.662], [7.3, 8.191, 17.939], [5.314, 8.731, 23.909], [5.313, 7.355, 22.439], [4.827, 4.791, 19.16], [1.872, 7.576, 20.322], [3.563, 10.019, 23.534], [8.822, 7.973, 20.154], [0.064, 10.021, 23.532], [1.741, 4.918, 19.996], [3.562, 0.985, 22.142], [8.813, 5.918, 23.96], [5.308, 5.917, 23.962], [7.066, 8.763, 21.957], [2.075, 0.616, 18.02], [0.062, 6.237, 22.14], [8.802, 1.341, 18.359], [5.372, 7.525, 20.284], [1.811, 5.917, 23.956], [3.562, 6.238, 22.14], [1.809, 3.478, 23.895], [7.062, 6.239, 22.147], [8.669, 0.396, 16.518], [3.556, 3.507, 21.945], [0.06, 4.767, 23.525], [2.079, 10.024, 19.789], [0.062, 8.758, 21.954], [1.28, 4.487, 14.783], [1.744, 6.328, 18.55], [3.558, 4.768, 23.526], [5.311, 2.103, 22.433], [8.88, 2.395, 20.24], [5.221, 10.026, 20.104], [7.064, 10.021, 23.538], [3.333, 7.434, 18.085], [1.811, 2.103, 22.427], [6.929, 8.81, 19.864], [1.815, 8.729, 23.904], [8.811, 3.479, 23.899], [0.057, 3.509, 21.942], [0.981, 3.846, 16.61], [8.938, 6.695, 18.061], [0.286, 9.03, 19.881], [10.426, 0.175, 18.711], [7.06, 3.512, 21.947], [7.062, 0.988, 22.149], [8.814, 8.73, 23.912], [9.151, 7.707, 16.153], [3.904, 10.05, 17.991], [7.06, 4.768, 23.531], [0.023, 3.697, 19.89], [3.678, 8.704, 19.717], [9.336, 5.292, 19.603], [8.817, 0.672, 23.96], [7.584, 9.002, 16.07], [1.751, 9.878, 16.394], [10.038, 3.025, 17.983], [0.293, 7.792, 18.375], [1.38, 1.887, 16.49], [3.571, 8.761, 21.953], [0.004, 9.115, 13.63], [8.813, 7.357, 22.44], [2.619, 6.979, 14.936], [3.74, 8.863, 15.796], [0.183, 0.533, 15.024], [2.43, 7.142, 9.808], [6.844, 1.688, 15.311], [2.494, 4.486, 17.671], [6.994, 4.198, 19.592], [6.839, 2.223, 17.745], [0.307, 6.847, 14.743], [8.127, 9.992, 14.21], [5.135, 5.565, 16.928], [8.591, 7.599, 13.034], [3.823, 6.463, 11.772], [3.618, 2.025, 18.257], [3.209, 5.251, 13.691], [1.44, 0.824, 12.657], [7.436, 5.466, 17.726], [5.922, 10.228, 16.088]]}, "structure_after_r2SCAN": {"cell_angstrom": [10.5, 10.5, 29.0], "elements": "O O O O O Si O Si O O O O Si O Si O Si O Si O O O O Si O Si Si Si O Si O O O Si O Si Si O Si Si O O Si O O Si O Si O O O O O O O Si Si O O O O Si O O O O O O Si O O Si O Hf O O O O Hf Hf O O Hf O O Hf O O Hf O Hf O O O O O Hf O Hf O O O O O O O Hf O O O Hf Hf Hf O O Hf O Hf Hf O O O Hf Hf Hf O O O O O O Hf Hf Hf O O Hf O O O O O O Hf O La La Tl La O La O La O Tl O O O La O O O", "tags": "000101110101011001100000000101101110000000101101110011000101111110111101122221211211221121212222121122221221211221121212221111222112111211111212111111111111111111", "positions_angstrom": [[1.98, 3.914, 7.797], [7.871, 2.614, 7.915], [5.545, 5.747, 6.419], [5.523, 8.206, 10.423], [4.013, 0.08, 5.839], [2.171, 1.997, 11.394], [5.544, 5.747, 9.826], [0.822, 4.733, 11.556], [9.98, 6.447, 5.037], [6.829, 7.546, 14.529], [4.756, 4.007, 8.187], [6.548, 0.956, 11.636], [0.583, 4.335, 8.527], [7.119, 9.992, 9.424], [3.147, 10.48, 12.053], [0.914, 9.46, 8.777], [7.845, 2.907, 6.3], [1.314, 6.111, 12.15], [1.975, 0.078, 9.376], [8.814, 4.104, 5.779], [8.344, 1.584, 5.465], [6.611, 7.559, 8.096], [1.002, 4.284, 5.384], [5.262, 9.753, 6.455], [1.362, 9.98, 6.263], [8.335, 0.04, 5.987], [10.143, 5.045, 5.878], [9.113, 9.156, 12.731], [5.351, 8.254, 5.832], [7.557, 6.691, 13.368], [2.704, 9.748, 10.603], [2.798, 0.661, 8.091], [2.017, 3.567, 11.63], [7.721, 0.367, 10.656], [3.712, 1.418, 11.388], [9.176, 7.733, 5.676], [5.084, 4.227, 6.617], [10.095, 8.07, 6.973], [2.203, 3.553, 6.209], [0.196, 9.522, 7.328], [6.27, 3.27, 6.049], [4.989, 9.603, 8.042], [6.107, 2.507, 12.057], [9.394, 0.018, 7.242], [8.577, 1.663, 10.198], [5.895, 4.222, 9.508], [2.123, 1.965, 5.904], [5.397, 6.714, 11.113], [8.81, 9.889, 11.33], [7.575, 3.144, 12.507], [6.756, 10.362, 6.326], [8.835, 9.25, 5.058], [3.823, 9.654, 13.174], [7.72, -0.066, 18.604], [10.26, 2.956, 8.7], [2.582, 0.539, 6.492], [6.294, 7.138, 6.549], [5.292, 2.651, 13.427], [7.734, 7.048, 5.868], [6.533, 6.284, 12.193], [9.906, 4.093, 11.985], [8.851, 3.854, 13.206], [7.595, 4.166, 9.622], [9.344, 2.872, 14.394], [1.398, 1.438, 10.074], [10.331, 5.324, 7.48], [5.484, 3.261, 10.747], [0.722, 5.041, 9.944], [8.663, 2.93, 9.231], [8.384, 5.326, 13.808], [3.7, 4.014, 5.801], [6.07, 8.822, 9.018], [5.564, 2.109, 19.684], [2.15, 7.11, 21.848], [5.648, 0.427, 23.376], [0.4, 0.741, 21.55], [5.647, 3.234, 23.314], [0.254, 5.51, 16.536], [9.151, 1.86, 21.843], [5.712, 0.731, 18.075], [2.018, 2.072, 19.491], [2.148, 0.428, 23.371], [3.808, 3.256, 19.16], [7.434, 7.929, 17.442], [5.652, 8.487, 23.322], [5.651, 7.111, 21.853], [5.068, 4.584, 18.518], [2.214, 7.298, 19.714], [3.901, 9.776, 22.948], [9.152, 7.769, 19.518], [0.402, 9.778, 22.946], [2.092, 4.634, 19.127], [3.9, 0.742, 21.556], [9.15, 5.675, 23.373], [5.645, 5.674, 23.376], [7.404, 8.519, 21.371], [2.353, 0.578, 17.646], [0.4, 5.994, 21.554], [9.123, 1.177, 17.908], [5.678, 7.314, 19.733], [2.148, 5.674, 23.369], [3.9, 5.994, 21.553], [2.146, 3.234, 23.309], [7.399, 5.995, 21.561], [8.937, 0.308, 16.06], [3.893, 3.264, 21.359], [0.397, 4.523, 22.938], [2.365, 9.805, 19.311], [0.4, 8.514, 21.368], [1.272, 4.388, 14.089], [2.13, 6.129, 17.762], [3.896, 4.524, 22.94], [5.649, 1.86, 21.847], [9.208, 2.198, 19.72], [5.534, 9.827, 19.523], [7.401, 9.777, 22.952], [3.743, 7.276, 17.499], [2.149, 1.859, 21.84], [7.215, 8.617, 19.32], [2.153, 8.485, 23.317], [9.148, 3.236, 23.312], [0.395, 3.265, 21.355], [1.013, 3.719, 15.915], [9.208, 6.541, 17.564], [0.626, 8.769, 19.285], [10.715, -0.022, 18.213], [7.398, 3.268, 21.361], [7.4, 0.745, 21.562], [9.152, 8.486, 23.325], [9.394, 7.78, 15.757], [4.111, 9.918, 17.532], [7.398, 4.525, 22.945], [0.331, 3.56, 19.312], [3.972, 8.498, 19.172], [9.603, 5.104, 19.106], [9.155, 0.428, 23.373], [7.806, 8.978, 15.737], [1.996, 9.757, 15.993], [10.272, 2.878, 17.472], [0.673, 7.578, 17.743], [1.664, 1.815, 16.074], [3.908, 8.518, 21.366], [0.163, 9.101, 13.164], [9.151, 7.114, 21.854], [2.76, 6.891, 14.72], [3.997, 8.759, 15.412], [0.462, 0.357, 14.731], [2.458, 7.139, 9.959], [7.154, 1.694, 14.958], [2.695, 4.539, 16.528], [7.292, 3.978, 19.02], [7.197, 2.143, 17.29], [0.499, 6.867, 14.318], [8.224, 9.93, 13.841], [5.532, 5.408, 16.349], [8.729, 7.569, 12.661], [4.003, 6.476, 11.835], [3.996, 1.902, 17.66], [3.446, 5.044, 13.64], [1.765, 0.91, 12.588], [7.765, 5.279, 17.165], [6.196, 10.316, 16.0]]}, "run_times": ["melt and quench of 2 cells with the learned potential PET-MAD, 64 runs (162 atoms): 4,202 to 8,250 s each on 4 vCPUs (AMD EPYC).", "r²SCAN relaxation, 127 runs (162 atoms): 141 to 1,299 s each on 16 vCPUs (AMD EPYC, Intel Xeon).", "HSE06 single point, 4 runs (162 atoms): 503 to 770 s each on 16 vCPUs (AMD EPYC, Intel Xeon)."]}